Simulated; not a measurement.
{"film": "amorphous In₂O₃", "defect": "one added H", "method": "Plane-wave PAW DFT in VASP 6.6.1, with the potentials In_d, Ga_d_GW, Zn, O and H, at 450 eV, in a periodic amorphous cell of about 72 metal atoms, made self-consistent at the one k-point (¼, ¼, ¼). Each run begins with a rough one in PBEsol, which in a charged cell gives a BRMIX warning, as it starts from neutral atoms. Every run is a single point at a structure that r²SCAN relaxed in our DFT code, in a cell that a learned potential had quenched. A defect's structure is a minimum from a search about one site. It needn't be the lowest there, nor its charge the stable one. The cell has one defect for about 100 O, and a uniform background cancels any charge. Its O are matched to the perfect film's by the least movement, which also names any vacant site, and a distance from the defect is from the nearest of that site and its H. r²SCAN and LAK are meta-GGAs, and HSE06 is a screened hybrid. A quadrupole coupling, as NMR sees it, is C_Q = eQV_zz/h, where V_zz is the largest principal value in size of the electric field gradient at the nucleus, with the atoms at rest and no spin. η is that tensor's asymmetry, from 0 to 1, and near 1 the sign of C_Q means little. Q is 2.85783 for ²H, −25.58 for ¹⁷O, 772 for ¹¹⁵In, 107 for ⁷¹Ga and 122 for ⁶⁷Zn, in mb (Pyykkö, Mol. Phys. 116, 1328, 2018), the last good to 8%. The cores are frozen, so their polarisation is left out. The atoms described are any H, any hydroxyl's O, the nearest metal to any H on metal and, where electrons are trapped, the nearby metal or pair of metals whose spheres gain most s electrons in r²SCAN. Beside an H, those must also match the metals that hold the electrons in our DFT code. If that leaves no O or no metal, the most changed one is added, which is that within 4 Å whose 1s level the defect moves most, up or down. In, Ga and Zn count as bonded to O within 2.65, 2.35 and 2.5 Å, and to H within 2.45, 2.2 and 2.25, and H to O within 1.3.", "film's_making": "The film is modelled by 7 cubic, periodic and stoichiometric cells of 180 atoms, with no surface and no hydrogen of their own. A learned potential cooled each from a melt, at 30 K/ps from 1,900 to 700 K, at no pressure. Most compositions were cooled more slowly, but those like this one then tend to crystallise. 5 more of this film's cells were dropped for beginning to crystallise. r²SCAN relaxed the cells to zero pressure, though a cube keeps a shear stress of about 1 GPa, and aged them: it put a vacancy (neutral, and +2) or a proton at each O, or a hydride beside each metal atom, relaxed, undid that and relaxed again, and kept any form that was over 0.04 eV lower with no O–O or metal–metal bond. A wider search can still find lower ones. A sputtered or ALD film isn't made so, and its structure may differ.", "known_errors": "Against PySCF's r²SCAN with all electrons in 11 small molecules, the gradients at In, Ga and Zn were on average 10 to 12% too small with the usual potentials, and 2 to 4% with semicore ones, which free the next s and p shells. With either they were about 4% too small at O, and 3% too large at H. In four cells of amorphous InGaZnO₄, semicore potentials raised In's by 10%, Ga's by 9% and Zn's by 4%. No value here is corrected for that. In five defects' cells with the usual potentials, a cutoff of 600 eV or four k-points moved an element's in r²SCAN by under 1% on average. No larger cell was tried, and no second code has repeated a film.", "lab_check": "Against seven measured couplings of Zn, Ga and O in crystalline oxides and hydroxides, r²SCAN's median miss was 20%, which misses our bar of 15%, LAK's 20% and HSE06's 18%. r²SCAN's were 20 to 26% too small at three Ga, 43% at the one Zn, and up to 17% too large at three O. With semicore potentials, which we tried afterwards, its median miss was 18%. We found none at In or H, or in a film.", "series": "Quadrupole couplings: added H atoms in amorphous In₂O₃", "cell": {"name": "cell 6, site 162", "atoms_with_no_defect": "In72 O108", "side_Å": 13.45, "film's_density_g/cm³": 6.77}, "charge": "+1", "hydrogen_is": "a hydroxyl", "atoms_within_4_Å_of_the_defect_or_described_below,_by_their_numbers_in_this_cell,_xyz_in_Å": "H 180: 0.00 0.00 0.00; O 163: -0.37 -0.81 -0.42; O 84: -0.26 1.72 -0.40; In 28: -1.83 0.60 -1.43; In 40: 1.24 -1.98 -1.40; In 50: -0.99 -2.30 1.16; In 24: 1.21 1.94 -1.86; O 179: -1.63 -0.69 2.42; O 136: 1.59 -0.05 -2.61; O 122: 0.52 -3.31 0.06; O 75: -3.42 0.09 -0.15; O 76: 3.14 -1.72 -0.40; O 80: -0.92 1.17 -3.29; O 127: 1.72 0.30 3.22; In 52: -1.48 3.39 0.02; In 32: -3.23 0.52 1.96; O 91: -2.39 2.45 1.71; O 112: -2.39 -3.01 -0.31; In 47: -0.08 -0.44 3.87; O 134: 0.14 -2.64 2.93", "nuclei": [{"nucleus": "²H of atom 180", "is": "a hydroxyl's H", "neighbours_(and_how_many_O_each_metal_has)": "nearest O at 0.985 and 1.78 Å; its O has In at 2.22 Å (6 O), In at 2.25 Å (6 O), In at 2.27 Å (6 O)", "C_Q_MHz": {"r²SCAN": 0.236, "LAK": 0.235, "HSE06": 0.238}, "η": {"r²SCAN": 0.01, "LAK": 0.01, "HSE06": 0.02}}, {"nucleus": "¹⁷O of atom 163", "is": "a hydroxyl's O", "neighbours_(and_how_many_O_each_metal_has)": "In at 2.22 Å (6 O), In at 2.25 Å (6 O), In at 2.27 Å (6 O); H at 0.985 Å", "from_the_defect_Å": 0.98, "in_the_perfect_film": "In at 2.03 Å (5 O), In at 2.06 Å (6 O), In at 2.12 Å (6 O)", "moved_from_there_Å": 0.17, "in_the_perfect_film_in_r²SCAN": {"C_Q_MHz": 5.6, "η": 0.18}, "C_Q_MHz": {"r²SCAN": -4.48, "LAK": -4.78, "HSE06": -4.44}, "η": {"r²SCAN": 0.26, "LAK": 0.23, "HSE06": 0.28}}, {"nucleus": "¹¹⁵In of atom 28", "is": "the most changed metal within 4 Å", "neighbours": "O at 2.10, 2.14, 2.18, 2.27, 2.32 and 2.39 Å; nearest metal In at 3.15 Å", "from_the_defect_Å": 2.4, "in_the_perfect_film": "O at 2.03, 2.12, 2.14, 2.16 and 2.42 Å; nearest metal In at 3.20 Å", "moved_from_there_Å": 0.37, "in_the_perfect_film_in_r²SCAN": {"C_Q_MHz": 135, "η": 0.38}, "C_Q_MHz": {"r²SCAN": -212, "LAK": -211, "HSE06": -223}, "η": {"r²SCAN": 0.42, "LAK": 0.41, "HSE06": 0.43}}], "other_atoms_within_4_Å": {"columns": "the atom (and its neighbours), its distance from the defect in Å, C_Q in MHz in the perfect film in r²SCAN, the same here in r²SCAN, LAK and HSE06, and η here in r²SCAN", "rows": ["O 84 (In3) 1.78 4.97 3.38 3.16 3.52 0.96", "In 40 (6 O) 2.72 -217 -152 -150 -162 0.32", "In 50 (6 O) 2.75 -157 179 179 188 0.88", "In 24 (4 O) 2.94 237 224 219 234 0.16", "O 179 (In4) 3.00 2.14 2.47 2.19 2.65 0.39", "O 136 (In4) 3.05 -3.90 -4.07 -3.84 -4.31 0.53", "O 122 (In3) 3.36 3.28 3.64 3.35 3.89 0.30", "O 75 (In4) 3.42 3.07 3.12 2.89 3.33 0.91", "O 76 (In3) 3.60 6.41 6.35 5.88 6.66 0.19", "O 80 (In4) 3.61 -1.84 1.57 1.48 1.64 0.91", "O 127 (In3) 3.66 5.07 4.90 4.40 5.23 0.44", "In 52 (5 O) 3.70 -127 -123 -121 -132 0.88", "In 32 (6 O) 3.81 177 169 168 176 0.46", "O 91 (In4) 3.83 2.15 2.04 1.87 2.14 0.29", "O 112 (In4) 3.85 2.68 3.21 3.02 3.36 0.16", "In 47 (6 O) 3.90 -252 -251 -249 -265 0.99", "O 134 (In4) 3.95 2.82 2.80 2.57 3.00 0.67"]}, "run_times": ["r²SCAN ground state, with core levels and field gradients, in VASP, 2 runs (180 to 181 atoms): 550 to 702 s each on 16 vCPUs (AMD EPYC).", "LAK ground state, with core levels and field gradients, in VASP (181 atoms): 820 s on 16 vCPUs (AMD EPYC).", "HSE06 ground state, with core levels and field gradients, in VASP (181 atoms): 3,160 s on 16 vCPUs (AMD EPYC)."]}